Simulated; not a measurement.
{"formula": "ScCoSn", "space_group": "P-62m", "property": "magnetocrystalline anisotropy and orbital moments", "method": {"name": "r²SCAN with spin–orbit coupling, in the projected form, by second variation, summed by tetrahedra, without the spins' canting", "program": "dft", "known_error": "On 20 ferromagnetic metals in our tests, given their measured structures and orders, it had the measured easy direction for 16 and the anisotropy constant within a factor of two for 10, but another order can reverse its sign. r²SCAN has no unique form for spins that can tilt. On 60 random magnets with small cells, in the DFT code but with smearing, older PAW data and coarser k-meshes, the spin–orbit part in its multicollinear form, which we trust less, differed from the projected form's by a median of 21%, and had the other sign for 6."}, "notes": ["The anisotropy is for 0 K, and includes the dipolar energy. We haven't tested the orbital moments against measurements.", "The remaining notes are on the crystal's structure and ground state.", "r²SCAN puts the magnetic metals Cr, Fe and Co too low in energy beside many of their compounds, so one that has been made can seem unstable, most of all where that element is among its competing phases.", "r²SCAN can give a metal moments that are too large, or that the real one lacks, and can choose the wrong order."], "caution": "The crystal's structure or ground state is in some doubt; see the notes after the results.", "structure": {"cell": {"a": 7.352, "c": 3.363}, "sites": [["Sc", "3f", 0.3914, 0, 0], ["Co", "1a", 0, 0, 0], ["Co", "2d", "1/3", "2/3", 0.5], ["Sn", "3g", 0.724, 0, 0.5]], "relaxed_in": "r²SCAN", "starting_structure": "a calculated one from the Alexandria database"}, "values": {"anisotropy_constant_MJ_per_m3": 0.058, "anisotropy_energy_meV_per_magnetic_atom": 0.019, "easy_axis": "c", "hard_axis": "[210]", "direction_is_clear_of_the_k_point_error": false, "orbital_moments_μB": {"spins along c": {"Sc": -0.002, "Co1": 0.028, "Co2": 0.065}, "spins along b": {"Sc": -0.006, "Co1": 0.075, "Co2": 0.065}}}, "ground_state": {"method": "r²SCAN", "program": "dft", "energy_above_hull_meV_per_atom": 41, "magnetic_order": "antiferromagnetic", "kind_of_order_is_decided_in_this_method": false}, "notes_on_the_results": {"notes": ["In the calculated order, spins are parallel out to 3.36 Å, and opposed in 2/3 of the Co2–Co2 pairs at 4.24 Å and in 2/3 of the Co1–Co2 pairs at 4.57 Å. An element's sites are numbered as they come in the structure. The real crystal's pattern can be another.", "Spin–orbit coupling is added to the collinear state by second variation. In r²SCAN the spin moments within atomic spheres are Sc ±0.19 and ±0.02; Co1 ±0.95; Co2 ±1.24 μB.", "The easiest direction comes out as c. Spins along b cost 0.0188 meV per magnetic atom more, and along [210], the hardest, 0.0949. The barrier between the first two is K = 0.058 MJ/m³, to within about 0.059 from the k-points and how they are summed. K is too near its error, so which direction is easier isn't settled. The order has less symmetry than the crystal, and this is for the domain whose spins are reversed by the shortest step along [110] and kept by that along b.", "In meV per magnetic atom, the energy along b less that along c is made of +0.053 from spin–orbit coupling in second variation with smearing, −0.038 from removing the smearing and +0.004 from the dipolar fields between the atoms (without a sample's shape). Half the change in each element's spin–orbit energy is Sc −0.002, Co +0.054, Sn −0.001. That splits what two elements cause together equally between them, and would add up to the first part if second order were exact. The shares leave out what removing the smearing adds, so they are at best a rough guide to which element causes the anisotropy.", "Orbital moments are means over a site's atoms, projected on orthogonalised (Löwdin) atomic orbitals, in second variation, and positive where parallel to the atom's spin.", "The dipolar part is summed over the spin density of the run without spin–orbit coupling. It leaves out each atom's field on itself, taking an atom to be all the points that lie nearest to it. With touching spheres as the atoms, it would be +0.0027 meV per magnetic atom, in place of +0.0041.", "In its projected form, r²SCAN sees the spin density only along the direction that is being tested, so a tilt of the spins away from that direction has no exchange field. Symmetry lets the spins cant when they lie along some of these directions. The projected form leaves out the energy of that canting, which can exceed the whole anisotropy, and reverse its sign.", "The finest k-mesh has 1,320 points. The directions' energies are summed on it by tetrahedra, which have no smearing but converge more slowly with the k-mesh. The density, the spin and orbital moments and the elements' shares have a Gaussian smearing of 0.1 eV. The PAW data and the cutoff, of 561 eV, are the defaults of the DFT code.", "The remaining notes are on the crystal's structure and ground state.", "Another structure of this formula, one from the Materials Project in space group Pnma, lies 18 meV per atom below the crystal.", "In its magnetic order, a distortion shifts atoms by up to 0.03 Å, which is averaged out in the structure that is given."]}, "run_times": {"this_property": ["r²SCAN single point (18 atoms, 165 k-points, spin-polarised): 1.9 min on 8 vCPUs (Intel Xeon).", "NumPy and SciPy, dipolar sum over the spin density: 16 s on 8 vCPUs (Intel Xeon).", "r²SCAN single point with force-theorem magnetic anisotropy, continued from the converged state (18 atoms, 165 k-points, 1,320-point k-mesh for the non-self-consistent bands, spin-polarised): 34 min on 8 vCPUs (Intel Xeon).", "Together these used 4.8 vCPU-hours."]}}